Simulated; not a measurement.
{"formula": "Ba4Zn2Ga", "space_group": "R-3m", "property": "Bader charges", "method": {"name": "r²SCAN, with Bader's analysis of the density", "program": "our DFT code", "known_error": "In our tests on over 100 crystals, our DFT code's and VASP's mean charges of an element differed by 0.01 e in the median, and by about 0.3 e at most, in perchlorates, where our DFT code's match a calculation with all the electrons."}, "notes": ["Sites are numbered by element in the order of the structure's list, and are given only where an element's atoms differ by 0.05 e or more.", "A Bader charge is not an oxidation state: in a salt it's usually smaller, and in an alloy it also counts how the atoms share the space.", "Our own script averages the atoms' charges, and gives any maximum of the density on a bond between two like atoms of a non-metal or metalloid to those atoms."], "caution": "Some of these results are doubtful; see the notes after them.", "structure": {"cell": {"a": 5.79, "c": 28.268}, "sites": [["Ba", "6c", 0, 0, 0.1218], ["Ba", "6c", 0, 0, 0.3728], ["Zn", "6c", 0, 0, 0.2506], ["Ga", "3a", 0, 0, 0]], "relaxed_in": "r²SCAN", "starting_structure": "a calculated one from the Alexandria database"}, "values": {"mean_charges_e": null}, "ground_state": {"method": "r²SCAN", "program": "our DFT code", "energy_above_hull_meV_per_atom": 65, "magnetic_order": "ferromagnetic", "kind_of_order_is_decided_in_this_method": false}, "notes_on_the_results": {"notes": ["A run for this analysis departs from the ground state's: a moment differs by 0.20 μB. So one of the two isn't converged, or they are in different states. For that reason its figures, which follow, don't count as the crystal's values.", "Bader charges, in e, as each element's mean: Ba +0.98, Zn −1.27 and Ga −1.38.", "Where an element's atoms differ, their charges by site are: Ba1 +0.95 and Ba2 +1.01.", "The atoms' regions have mean volumes, in Å³, of: Ba 36.0, Zn 45.1 and Ga 39.4.", "The remaining notes are on the crystal's structure and ground state.", "The magnetic order is undecided, since the lowest states are too close to rank with confidence. DFT often gives a metal weak moments that the real one lacks, so this one's may not be real."]}, "run_times": {"this_property": ["Our DFT code, r²SCAN single point with Bader charges, 2 runs (7 atoms, 392 k-points, spin-polarised): 37 to 42 s each on 16 vCPUs (AMD EPYC)."]}}